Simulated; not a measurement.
{"formula": "Zr4Al2S", "space_group": "C2/m", "property": "Bader charges", "method": {"name": "r²SCAN, with Bader's analysis of the density", "program": "our DFT code", "known_error": "In our tests on over 100 crystals, our DFT code's and VASP's mean charges of an element differed by 0.01 e in the median, and by about 0.3 e at most, in perchlorates, where our DFT code's match a calculation with all the electrons."}, "notes": ["Sites are numbered by element in the order of the structure's list, and are given only where an element's atoms differ by 0.05 e or more.", "A Bader charge is not an oxidation state: in a salt it's usually smaller, and in an alloy it also counts how the atoms share the space.", "Our own script averages the atoms' charges, and gives any maximum of the density on a bond between two like atoms of a non-metal or metalloid to those atoms.", "Electrons between the atoms, as in an electride, count as an atom's unless the density has a maximum there."], "structure": {"cell": {"a": 11.359, "b": 3.685, "c": 8.109, "beta": 124.29}, "sites": [["Zr", "4i", 0.102, 0, 0.3718], ["Zr", "4i", 0.3322, 0, 0.936], ["Al", "4i", 0.3783, 0, 0.3344], ["S", "2a", 0, 0, 0]], "relaxed_in": "r²SCAN", "starting_structure": "a calculated one from the Alexandria database"}, "values": {"mean_charges_e": {"Zr": 1.06, "Al": -1.24, "S": -1.76}, "charges_of_unlike_sites_e": {"Zr1": 1.03, "Zr2": 1.1}, "mean_basin_volumes_Å3": {"Zr": 18.1, "Al": 23.8, "S": 20.4}}, "ground_state": {"method": "r²SCAN", "program": "our DFT code", "energy_above_hull_meV_per_atom": 41, "magnetic_order": "none"}, "run_times": {"this_property": ["Our DFT code, r²SCAN single point with Bader charges (7 atoms, 756 k-points): 10 s on 16 vCPUs (AMD EPYC)."]}}